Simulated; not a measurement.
{"formula": "Ga2GeTe4", "space_group": "I-4", "property": "band gap", "method": {"name": "HSE06, without phonons or spin–orbit coupling, but for the values that name the coupling", "program": "dft", "known_error": "In our tests on 27 semiconductors to which it gave under 1 eV, HSE06 missed the measured gap by 0.2 eV on average."}, "notes": ["HSE06's band edges were sought on its k-mesh, at points where the ground state's bands lie at or near their edges, and where its own levels pointed to a narrower gap. So a place that symmetry doesn't fix is usually taken from those bands, and is only rough.", "The change that spin–orbit coupling makes to the gap is from HSE06 made self-consistent with it.", "Coordinates of k are in the reciprocal axes of the conventional cell."], "values": {"band_gap_eV": 0.6, "gap_type": "indirect", "valence_top_at": "zone-boundary point k = (0.5, 0, 0.5)", "conduction_bottom_at": "zone-boundary point k = (0, 0, 1)", "least_direct_gap_eV": 1.62, "least_direct_gap_at": "near k = (0.32, 0.32, 0)", "band_gap_with_spin_orbit_eV": 0.59, "least_direct_gap_with_spin_orbit_eV": 1.51}, "structure": {"cell": {"a": 6.429, "c": 11.164}, "sites": [["Ga", "2a", 0, 0, 0], ["Ga", "2c", 0, 0.5, 0.25], ["Ge", "2b", 0, 0, 0.5], ["Te", "8g", 0.2245, 0.2378, 0.8591]], "relaxed_in": "r²SCAN+rVV10", "starting_structure": "a calculated one from the Open Quantum Materials Database"}, "ground_state": {"method": "r²SCAN+rVV10", "program": "dft", "energy_above_hull_meV_per_atom": 109, "band_gap_eV": 0.28, "band_gap_with_spin_orbit_eV": 0.28, "magnetic_order": "none"}, "run_times": {"this_property": ["HSE06 single point with band energies, 2 runs (7 atoms): 12 s (16 k-points, bands at 3 k-points) and 24 s (75 k-points, bands at 6 k-points) on 16 vCPUs (AMD EPYC).", "HSE06+SOC single point with band energies (7 atoms, 16 k-points, bands at 3 k-points): 74 s on 16 vCPUs (AMD EPYC).", "Together these used 29 vCPU-minutes."]}}